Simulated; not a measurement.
{"formula": "Cu5AlSi2", "space_group": "Pbam", "property": "plasma frequency and Fermi velocity", "method": {"name": "r²SCAN", "program": "The DFT code and BoltzTraP2 26.3.1", "known_error": "In our tests on 28 metals, its plasma frequencies missed the measured ones by 13% in the median and were mostly too high, most of all in the magnets Fe and FeSn, at 1.7 and 2.6 times the measured."}, "notes": ["BoltzTraP2 interpolated the bands from 3367 irreducible k-points. The sums over the Fermi surface are at 300 K, without spin–orbit coupling. The plasma frequency is Drude's, unscreened. All electrons are taken to have one mean free path λ, which isn't calculated. Correlations that make electrons heavier are left out."], "structure": {"cell": {"a": 5.177, "b": 10.293, "c": 3.656}, "sites": [["Cu", "2a", 0, 0, 0], ["Cu", "4g", 0.0024, 0.2505, 0], ["Cu", "4h", 0.247, 0.6244, 0.5], ["Al", "2c", 0, 0.5, 0], ["Si", "4h", 0.2362, 0.8692, 0.5]], "relaxed_in": "r²SCAN", "starting_structure": "a calculated one from the Alexandria database"}, "values": {"plasma_frequency_eV": 6.64, "rms_fermi_velocity_1e5_m_per_s": 8.98, "resistivity_times_mean_free_path_1e-16_ohm_m2": 10.5, "lowest_plasma_frequency_eV": 6.52, "highest_plasma_frequency_eV": 6.72, "resistivity_times_mean_free_path_along_best_axis_1e-16_ohm_m2": 10.2, "resistivity_times_mean_free_path_along_worst_axis_1e-16_ohm_m2": 11.0}, "ground_state": {"method": "r²SCAN", "program": "dft", "energy_above_hull_meV_per_atom": 91, "magnetic_order": "none"}, "notes_on_the_results": {"notes": ["The plasma frequency is 6.72 eV along c, 6.67 along a and 6.52 along b, with a root mean square of 6.64. On their own k-mesh, these sums have 0.25 states per eV and atom at the Fermi level.", "The resistivity times λ is 10.2 × 10⁻¹⁶ Ω m² along c, 10.3 along a and 11.0 along b, with a harmonic mean of 10.5."]}, "run_times": {"this_property": ["r²SCAN single point with band energies, 14 runs (16 atoms, 240 k-points): from 15 s (bands at 80 k-points) to 58 s (bands at 673 k-points) on 16 vCPUs, summing to 7.5 min.", "BoltzTraP2, band interpolation and Boltzmann transport, 4 runs (16 atoms, 10 bands): from 14 s (80 irreducible k-points) to 20 s (1,235 irreducible k-points) on 4 vCPUs (AMD EPYC), summing to 65 s.", "BoltzTraP2, band interpolation and Boltzmann transport (16 atoms, 10 bands, 3,367 irreducible k-points): 48 s on 32 vCPUs (AMD EPYC).", "Together these used 2.5 vCPU-hours."]}}